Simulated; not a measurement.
{"formula": "Eu2YbTaO6", "space_group": "C2/m", "property": "relaxed structure and formation energy", "method": {"name": "r²SCAN", "program": "our DFT code", "known_error": "On oxides and halides in our tests, it missed measured formation enthalpies by 0.07 eV per atom and volumes by 1% on average. Its competing phases and elements may have used any of our builds. Put on one zero, their energies agreed within 0.13 meV per atom in nine of ten, but about one magnetic run in fifty ended in another state."}, "notes": ["The values with spin–orbit coupling rest on a further run, with no atom moved and the spins started along c. All the others leave it out. In our tests on six compounds, our DFT code and VASP differed by 0.01 eV per atom on average in the coupling's effect on the formation energy.", "The hull is built from a list of measured and predicted phases of these elements, in the same method. Most of those were relaxed by a learned potential and then loosely by DFT, which in a few left the potential's cell as it was.", "In our tests the cohesive energies of 22 transition metals missed by 0.4 eV per atom on average, and a compound carries its elements' errors in proportion.", "A label such as O1 counts that element's sites, in the structure's order.", "r²SCAN can make the volume of a compound of divalent Eu 5% too small. r²SCAN binds trivalent Yb too weakly, by about 0.6 eV for each Yb atom beyond its usual error, and divalent YbCl₂ by 0.4, in our tests against measurement. It also puts Yb's filled 4f levels too high, which narrows the gap of a compound of divalent Yb or closes it.", "r²SCAN can give a metal moments that are too large, or that the real one lacks, and can choose the wrong order."], "caution": "Some of these results are doubtful; see the notes after them.", "structure": {"cell": {"a": 9.956, "b": 5.796, "c": 5.831, "beta": 124.69}, "sites": [["Eu", "4i", 0.2477, 0, 0.7283], ["Yb", "2a", 0, 0, 0], ["Ta", "2d", 0, 0.5, 0.5], ["O", "4i", 0.2689, 0, 0.1648], ["O", "8j", 0.0597, 0.2605, 0.3274]], "relaxed_in": "r²SCAN", "before_relaxation": {"source": "a calculated one from the Alexandria database", "space_group": "C2/m", "cell": {"a": 9.99, "b": 5.815, "c": 5.805, "beta": 124.07}, "sites": [["Eu", "4i", 0.2478, 0, 0.7211], ["Yb", "2a", 0, 0, 0], ["Ta", "2d", 0, 0.5, 0.5], ["O", "4i", 0.2733, 0, 0.153], ["O", "8j", 0.0693, 0.2607, 0.3383]]}}, "values": {"formation_energy_eV_per_atom": -3.387, "energy_above_hull_meV_per_atom": 18, "cohesive_energy_eV_per_atom": 6.53, "band_gap_eV": 0.0, "states_at_fermi_level_per_eV_per_atom": 1.17, "unenhanced_sommerfeld_coefficient_mJ_per_K2_per_mol_of_atoms": 2.76, "density_g_per_cm3": 9.05, "volume_Å3_per_atom": 13.83, "magnetic_order": "ferrimagnetic", "kind_of_order_is_decided_in_this_method": false, "net_moment_μB_per_formula_unit": 13.0, "formation_energy_with_spin_orbit_eV_per_atom": -3.398, "band_gap_with_spin_orbit_eV": 0.0, "states_at_fermi_level_with_spin_orbit_per_eV_per_atom": 1.45, "dimensions_of_bonding": 3, "is_polar": false, "nearest_neighbours_Å": {"Ta–O": 1.99, "Yb–O": 2.23, "Eu–O": 2.43}, "neighbours": {"Eu": "7 O (5 at 2.43 to 2.53 and 2 at 2.99 Å) [2 more O at 3.26 Å]", "Yb": "6 O (4 at 2.23 and 2 at 2.27 Å) [YbO₆ octahedron, angles 85 to 95°]", "Ta": "6 O (4 at 1.99 and 2 at 2.00 Å) [TaO₆ octahedron]", "O1": "1 Ta at 2.00 Å, 1 Yb at 2.27 Å and 3 Eu (1 at 2.43 and 2 at 2.99 Å)", "O2": "1 Ta at 1.99 Å, 1 Yb at 2.23 Å and 2 Eu at 2.50 and 2.53 Å"}, "shortest_distances_of_other_pairs_Å": {"Eu–Ta": 3.45, "Eu–Yb": 3.49, "Eu–Eu": 3.95}, "lowest_mixture_of_other_formulas": [{"formula": "Eu3TaO6", "space_group": "R-3", "share_of_atoms": 0.667, "formation_energy_eV_per_atom": -3.33, "structure_is_by_analogy": true}, {"formula": "Yb3TaO6", "space_group": "R-3", "share_of_atoms": 0.333, "formation_energy_eV_per_atom": -3.46, "structure_is_by_analogy": true}], "energy_above_that_mixture_meV_per_atom": -14}, "notes_on_the_results": {"notes": ["DFT reaches this structure both by itself and after a learned potential has taken the relaxation's first steps. No distortion of lower symmetry was looked for, except any that an order of spins or orbitals brings, so the crystal may be unstable against one.", "The states at the Fermi level are averaged over about 0.1 eV. Its bands overlap so little that this average may be what gives it most of them, so they and the Sommerfeld coefficient are only rough.", "Through its 7 O, Eu shares edges with 4 Eu, 3 Yb and 3 Ta, and corners with 2 Eu, 1 Yb and 1 Ta. Through its 6 O, Yb shares edges with 6 Eu, and corners with 2 Eu and 6 Ta. Through its 6 O, Ta shares edges with 6 Eu, and corners with 2 Eu and 6 Yb.", "The formation energy is relative to distorted bcc Eu (antiferromagnetic in r²SCAN), fcc Yb, bcc Ta and O₂ molecules.", "The crystal lies 18 meV per atom above another structure of this formula, one built by analogy with a form of Sr₂YbTaO₆, in space group P2_1/c. That structure has a formation energy of −3.406 eV per atom and 13.8 Å³ per atom, and is listed with 20 atoms in its primitive cell. On its own mesh of k-points, that structure's gap is 0.1 eV in r²SCAN (a full calculation may find another magnetic order, and a gap that differs by about 1 eV).", "The magnetic order is undecided, since the lowest states are too close to rank with confidence.", "Any gap is under 0.05 eV, as the valence and conduction bands touch or nearly do. r²SCAN puts europium's filled 4f states too high, which often closes a gap, and then makes its magnetic order unreliable. In that functional the crystal's electrons nearly fill whole bands, so the real one may well be a semiconductor.", "Spin–orbit coupling's change in the states at the Fermi level is so large that it may come from a sharp peak in the density of states, and is then unreliable."]}, "run_times": {"relaxation_and_ground_state": ["The learned potential PET-OMat, first guess at the structure, which DFT may not use (10 atoms): 8 s on 4 vCPUs (AMD EPYC).", "Our DFT code, r²SCAN single point, 6 runs (10 atoms, spin-polarised): from 20 s to 38 s (both of those: 192 k-points, light settings) on 4 vCPUs (Intel Xeon), summing to 3.2 min.", "Our DFT code, r²SCAN single point, 18 runs (spin-polarised): from 10 s (20 atoms, 96 k-points, light settings) to 2.5 min (20 atoms, 400 k-points) on 16 vCPUs, summing to 10 min.", "Our DFT code, r²SCAN relaxation, 3 runs (spin-polarised): from 20 s (10 atoms, 5×5×5 k-mesh, 5 steps) to 86 s (20 atoms, 400 k-points, 4 steps) on 16 vCPUs, summing to 2.4 min.", "Our DFT code, r²SCAN single point with band energies, 2 runs (10 atoms, 800 k-points, spin-polarised): 70 s (bands at 32 k-points) and 1.8 min (bands at 453 k-points) on 16 vCPUs (Intel Xeon).", "Our DFT code, r²SCAN single point with density of states (10 atoms, 5×5×5 k-mesh, 10×10×10 k-mesh for the density of states, spin-polarised): 14 s on 16 vCPUs (AMD EPYC).", "Our DFT code, r²SCAN+SOC single point with density of states (10 atoms, 5×5×5 k-mesh, 10×10×10 k-mesh for the density of states): 5.3 min on 16 vCPUs (Intel Xeon).", "Together these used 5.9 vCPU-hours."]}}